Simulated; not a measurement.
{"formula": "Zr3Al2", "space_group": "P4_2/mnm", "property": "surface energy and work function", "of": {"face": "(1 0 0)", "termination": "half a plane of Zr, with 2 Al at 0.93 Å beneath it as cut"}, "method": {"name": "r²SCAN on a slab", "program": "dft", "known_error": "In our r²SCAN tests, work functions were 0.2 eV too low on average and up to 0.7 (37 faces of 16 crystals), and five elements' mean surface energies within 21% of measurement; compounds' are untested."}, "notes": ["The surface stress is rough: in our test on one face of a metal, it went from 0.8 to 1.9 N/m with the mesh and the thickness.", "The cut leaves half of one plane on each side, and a face that ends in a whole plane can have very different values.", "The cut breaks 22.5 Zr–Al (2.92 to 3.06 Å), 20.6 Zr–Zr (3.27 to 3.70 Å) and 3.7 Al–Al (2.62 Å) bonds per nm², for the two new faces together.", "The slab is bare and stoichiometric. A learned potential (PET-OMat) chose its cut and starting positions, from which r²SCAN relaxed it. A reconstruction may have been missed, and no other thickness was tried."], "caution": "The crystal's structure or ground state is in some doubt; see the notes after the results.", "structure": {"cell": {"a": 7.66, "c": 6.977}, "sites": [["Zr", "4d", 0, 0.5, 0.25], ["Zr", "4f", 0.1582, 0.1582, 0], ["Zr", "4g", 0.3025, 0.6975, 0], ["Al", "8j", 0.3792, 0.3792, 0.2151]], "relaxed_in": "r²SCAN", "starting_structure": "a calculated one from the Materials Project", "slab": {"atoms": 80, "thickness_A": 15.3, "surface_cell": {"a": 6.98, "b": 15.32, "gamma": 90.0}}}, "values": {"surface_energy_J_per_m2": 1.88, "work_function_eV": 3.8, "tensile_surface_stress_averaged_over_directions_N_per_m": 1.3, "outer_atoms_move_out_from_slab_middle_A": {"Zr": -0.32}}, "ground_state": {"method": "r²SCAN", "program": "dft", "energy_above_hull_meV_per_atom": 37, "magnetic_order": "none"}, "notes_on_the_results": {"notes": ["Another cut of this face gives 1.87 J/m², as the mean of its two sides.", "The remaining notes are on the crystal's structure and ground state.", "Learned potentials relaxed some other structures of this formula and put them higher, and DFT didn't calculate them, so one may still be lower."]}, "run_times": {"this_property": ["The learned potential PET-OMat, first guess at the structure, which DFT may not use (20 atoms): 8 s on 4 vCPUs (Intel Xeon).", "The learned potential PET-OMat, screening and relaxations of candidate slabs, 3 runs (at most 112 atoms): from 69 s (1 face) to 3.0 min (14 faces) on 16 vCPUs (Intel Xeon), summing to 5.4 min.", "r²SCAN relaxation in a fixed cell, 5 runs (cell with vacuum): from 49 s (40 atoms, 25 k-points, 6 steps) to 2.3 min (80 atoms, 18 k-points, 6 steps) on 16 vCPUs (AMD EPYC), summing to 7.0 min.", "r²SCAN single point, 9 runs: from 21 s (20 atoms, 640 k-points) to 1.9 min (80 atoms, 32 k-points, cell with vacuum) on 16 vCPUs (AMD EPYC), summing to 9.0 min.", "Together these used 5.7 vCPU-hours.", "These runs were for 5 cuts of its faces together."]}}